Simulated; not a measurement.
{"series": "Capture at the (-1/-2) level of Si_As in zinc-blende GaAs, alone and with a neighbouring defect", "what_changes": "the neighbour", "about": "These values are gathered from the members' own records, and the series may have further members that aren't given here. A pair of members is compared in the methods that have both. The methods disagree on it if two put it in opposite orders, each by more than any stated margin, and it's otherwise too close to tell if one is within that margin. Signs are counted likewise. A percentage is null where the mean size is within the margin. Agreement between methods doesn't show that they're right.", "quantities": [{"quantity": "the level above the valence band, in eV", "methods_and_checks": ["DFT, in supercells of 120 to 224 sites, with the screened hybrid HSE06, r²SCAN with 1/ε∞ of exact exchange (DD-r²SCAN), the middle-range hybrid HISS and plain r²SCAN. Each has its own band edges and its own curves, along the line between the two charges' minima. A small v is a vacancy. HSE06's levels passed their lab check, missing 55 measured ones, mostly in Si, Ge and GaN, by 0.13 eV on average (10% of the gap), while HISS's and r²SCAN's failed it. HSE06's differences within a host missed by 0.14 eV, nearly their own mean size, its only three in oxides were about 0.4 eV too shallow, and no gate oxide or silicon nitride was checked."], "members": [{"member": "Si_As–v_As", "note": "-1 is never the stable charge. Its own record has further notes.", "HSE06": 0.94, "DD-r²SCAN": 1.01, "HISS": 1.28}, {"member": "Si_As–v_Ga", "note": "-1 is never the stable charge.", "DD-r²SCAN": 0.46, "r²SCAN": 0.32}, {"member": "Be_Ga–Si_As", "note": "Its own record has further notes.", "HISS": 0.61}, {"member": "O_As–Si_As", "note": "-1 is never the stable charge. Its own record has further notes.", "HSE06": 1.02, "HISS": 1.23, "r²SCAN": 0.81}, {"member": "Mg_Ga–Si_As", "note": "Its own record has further notes.", "HSE06": 0.81, "HISS": 1.02}, {"member": "Si_As–Si_As", "note": "Its own record has further notes.", "HSE06": 0.37, "DD-r²SCAN": 0.4, "HISS": 0.44, "r²SCAN": 0.29}, {"member": "Cu_Ga–Si_As", "note": "Its own record has further notes.", "HSE06": 0.75, "DD-r²SCAN": 0.75, "r²SCAN": 0.61}, {"member": "Si_As–Zn_Ga", "note": "Its own record has further notes.", "HSE06": 0.61, "DD-r²SCAN": 0.61, "HISS": 0.77, "r²SCAN": 0.44}, {"member": "Ga_As–Si_As", "note": "Its own record has further notes.", "HSE06": 0.88, "DD-r²SCAN": 0.8, "HISS": 1.05, "r²SCAN": 0.62}]}, {"quantity": "the mean of the two charges' relaxation energies, in eV", "methods_and_checks": ["DFT, in supercells of 120 to 224 sites, with the screened hybrid HSE06, r²SCAN with 1/ε∞ of exact exchange (DD-r²SCAN), the middle-range hybrid HISS and plain r²SCAN. Each has its own band edges and its own curves, along the line between the two charges' minima. A small v is a vacancy. These missed their lab check: 20 in HSE06, mostly in GaN, were too large by 0.17 eV on average (53% of their mean), as an offset and not a factor, though changes within a host were good to 28%."], "members": [{"member": "Si_As–v_As", "note": "-1 is never the stable charge. Its own record has further notes."}, {"member": "Si_As–v_Ga", "note": "-1 is never the stable charge."}, {"member": "Be_Ga–Si_As", "note": "Its own record has further notes. HSE06's, DD-r²SCAN's, HISS's and r²SCAN's rest on an extended curve."}, {"member": "O_As–Si_As", "note": "-1 is never the stable charge. Its own record has further notes. HSE06's, DD-r²SCAN's, HISS's and r²SCAN's rest on an extended curve.", "HSE06": 0.75, "DD-r²SCAN": 0.76, "r²SCAN": 0.68}, {"member": "Mg_Ga–Si_As", "note": "Its own record has further notes."}, {"member": "Si_As–Si_As", "note": "Its own record has further notes. HISS's rests on an extended curve."}, {"member": "Cu_Ga–Si_As", "note": "Its own record has further notes."}, {"member": "Si_As–Zn_Ga", "note": "Its own record has further notes. r²SCAN's rests on an extended curve."}, {"member": "Ga_As–Si_As", "note": "Its own record has further notes."}]}, {"quantity": "the classical barrier to capturing an electron, in eV, where the level is in the gap and the curves give one under 2.5", "methods_and_checks": ["DFT, in supercells of 120 to 224 sites, with the screened hybrid HSE06, r²SCAN with 1/ε∞ of exact exchange (DD-r²SCAN), the middle-range hybrid HISS and plain r²SCAN. Each has its own band edges and its own curves, along the line between the two charges' minima. A small v is a vacancy. These missed their lab check: half of 16 in HSE06 were 0.12 to 2.3 eV where the measured activation energy is under 0.09, so a high one doesn't show that the real capture is slow."], "members": [{"member": "Si_As–v_As", "note": "-1 is never the stable charge. Its own record has further notes.", "HSE06": 0.02, "DD-r²SCAN": 0.04, "HISS": 0.02}, {"member": "Si_As–v_Ga", "note": "-1 is never the stable charge."}, {"member": "Be_Ga–Si_As", "note": "Its own record has further notes."}, {"member": "O_As–Si_As", "note": "-1 is never the stable charge. Its own record has further notes.", "HSE06": 0.25, "DD-r²SCAN": 0.25, "r²SCAN": 0.33}, {"member": "Mg_Ga–Si_As", "note": "Its own record has further notes.", "r²SCAN": 0.01}, {"member": "Si_As–Si_As", "note": "Its own record has further notes."}, {"member": "Cu_Ga–Si_As", "note": "Its own record has further notes."}, {"member": "Si_As–Zn_Ga", "note": "Its own record has further notes."}, {"member": "Ga_As–Si_As", "note": "Its own record has further notes. HSE06's and HISS's rest on an extended curve.", "HSE06": 0.0, "DD-r²SCAN": 0.02, "HISS": 0.01, "r²SCAN": 0.02}]}, {"quantity": "the classical barrier to capturing a hole, in eV, where the level is in the gap and the curves give one under 2.5", "methods_and_checks": ["DFT, in supercells of 120 to 224 sites, with the screened hybrid HSE06, r²SCAN with 1/ε∞ of exact exchange (DD-r²SCAN), the middle-range hybrid HISS and plain r²SCAN. Each has its own band edges and its own curves, along the line between the two charges' minima. A small v is a vacancy. These missed their lab check: half of 16 in HSE06 were 0.12 to 2.3 eV where the measured activation energy is under 0.09, so a high one doesn't show that the real capture is slow."], "members": [{"member": "Si_As–v_As", "note": "-1 is never the stable charge. Its own record has further notes. HSE06's is 0.5 to 1.0, by where the extension begins."}, {"member": "Si_As–v_Ga", "note": "-1 is never the stable charge. HSE06's, DD-r²SCAN's and r²SCAN's rest on an extended curve."}, {"member": "Be_Ga–Si_As", "note": "Its own record has further notes. HSE06's, DD-r²SCAN's, HISS's and r²SCAN's rest on an extended curve."}, {"member": "O_As–Si_As", "note": "-1 is never the stable charge. Its own record has further notes. HSE06's, HISS's and r²SCAN's rest on an extended curve.", "r²SCAN": 0.01}, {"member": "Mg_Ga–Si_As", "note": "Its own record has further notes. HSE06's, DD-r²SCAN's, HISS's and r²SCAN's rest on an extended curve."}, {"member": "Si_As–Si_As", "note": "Its own record has further notes. HSE06's, DD-r²SCAN's, HISS's and r²SCAN's rest on an extended curve."}, {"member": "Cu_Ga–Si_As", "note": "Its own record has further notes. HSE06's, DD-r²SCAN's, HISS's and r²SCAN's rest on an extended curve."}, {"member": "Si_As–Zn_Ga", "note": "Its own record has further notes. HSE06's, DD-r²SCAN's, HISS's and r²SCAN's rest on an extended curve."}, {"member": "Ga_As–Si_As", "note": "Its own record has further notes. HSE06's is not found, as the level stops moving."}]}]}